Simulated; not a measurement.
{"formula": "FeNi12Si3", "space_group": "P4/mmm", "property": "Bader charges", "method": {"name": "r²SCAN, with Bader's analysis of the density", "program": "our DFT code", "known_error": "In our tests on over 100 crystals, our DFT code's and VASP's mean charges of an element differed by 0.01 e in the median, and by about 0.3 e at most, in perchlorates, where our DFT code's match a calculation with all the electrons."}, "notes": ["A Bader charge is not an oxidation state: in a salt it's usually smaller, and in an alloy it also counts how the atoms share the space.", "Our own script averages the atoms' charges, and gives any maximum of the density on a bond between two like atoms of a non-metal or metalloid to those atoms.", "Electrons between the atoms, as in an electride, count as an atom's unless the density has a maximum there.", "The remaining notes are on the crystal's structure and ground state.", "r²SCAN puts the magnetic metals Cr, Fe and Co too low in energy beside many of their compounds, so one that has been made can seem unstable, most of all where that element is among its competing phases.", "r²SCAN can give a metal moments that are too large, or that the real one lacks, and can choose the wrong order."], "caution": "The crystal's structure or ground state is in some doubt; see the notes after the results.", "values": {"mean_charges_e": {"Fe": 0.55, "Ni": -0.15, "Si": 0.43}, "mean_basin_volumes_Å3": {"Fe": 9.9, "Ni": 10.5, "Si": 10.8}}, "structure": {"cell": {"a": 3.482, "c": 13.887}, "sites": [["Fe", "1a", 0, 0, 0], ["Ni", "1c", 0.5, 0.5, 0], ["Ni", "1d", 0.5, 0.5, 0.5], ["Ni", "2h", 0.5, 0.5, 0.2522], ["Ni", "4i", 0, 0.5, 0.1273], ["Ni", "4i", 0, 0.5, 0.3757], ["Si", "1b", 0, 0, 0.5], ["Si", "2g", 0, 0, 0.2515]], "relaxed_in": "r²SCAN", "starting_structure": "a calculated one from the Alexandria database"}, "ground_state": {"method": "r²SCAN", "program": "our DFT code", "energy_above_hull_meV_per_atom": 12, "magnetic_order": "ferromagnetic", "kind_of_order_is_decided_in_this_method": false}, "notes_on_the_results": {"notes": ["The remaining notes are on the crystal's structure and ground state.", "The magnetic order is undecided, since the lowest states are too close to rank with confidence."]}, "run_times": {"this_property": ["Our DFT code, r²SCAN single point with Bader charges (16 atoms, 1,568 k-points, spin-polarised): 1.8 min on 16 vCPUs (Intel Xeon)."]}}